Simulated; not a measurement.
{"formula": "Zr2S", "space_group": "Pnnm", "property": "orbital make-up of the electronic states", "method": {"name": "r²SCAN, with Löwdin's projections of the states", "program": "our DFT code", "known_error": "In our tests on 61 crystals, our DFT code and VASP agreed within 0.05 eV on a centre and 1 point on a share nine times in ten, but another choice of orbitals often changes a share by 10 to 60% of itself, and typically moves a centre by 0.1 eV, or by 0.3 for an early metal's d and 0.7 for a metal's p."}, "notes": ["Our DFT code projects the states on free atoms' orbitals, made orthogonal by Löwdin's method, and our own script averages over energy, so counts and shares are approximate.", "A shell's centre is the mean energy of the middle 80% of its filled states, over all its element's atoms, and its marks are the means around their 10% and 90% points. Its count includes its share of the bonds, so a formally empty shell has one too.", "Energies are from the Fermi level, and states are counted down to −17 eV. A shell may have gaps between its marks, so its centre is a mean and needn't be a level. Weight in a distant band can pull a mark far out, and the centre too.", "Densities of states are of both spins, and are converged to about 5%, except beside narrow peaks and in dips. Those at the Fermi level are averaged over about 0.1 eV, so beside a steep edge they take in its tail.", "The rest of the states lies in shells that aren't named, such as most elements' outer s, or in no orbital, as between the atoms. Most metals' empty p shells aren't projected on, so their neighbours' counts and shares take in part of that weight."], "values": {"filled_shells": {"Zr 4d": {"electrons_per_atom": 3.2, "centre_eV": -2.05, "lower_mark_eV": -7.0, "upper_mark_eV": -0.4}, "S 3p": {"electrons_per_atom": 4.4, "centre_eV": -5.83, "lower_mark_eV": -6.9, "upper_mark_eV": -4.3}}, "states_at_the_fermi_level_per_eV_per_atom": 0.55, "mean_states_per_eV_per_atom_in_ranges_from_the_fermi_level": {"−1.5 to 0 eV": 0.83, "−0.3 to 0 eV": 0.68, "0 to 0.3 eV": 0.5, "0 to 1.5 eV": 0.56}, "shares_at_the_fermi_level_percent": {"Zr 4d": 87, "S 3p": 3, "the rest": 10}, "states_at_the_fermi_level_per_eV_per_atom_of_its_element": {"Zr 4d": 0.72, "S 3p": 0.051}}, "structure": {"cell": {"a": 12.366, "b": 15.342, "c": 3.542}, "sites": [["Zr", "4g", 0.0336, 0.1096, 0], ["Zr", "4g", 0.0862, 0.5817, 0], ["Zr", "4g", 0.2979, 0.7042, 0], ["Zr", "4g", 0.3439, 0.4749, 0], ["Zr", "4g", 0.3744, 0.9191, 0], ["Zr", "4g", 0.4249, 0.2511, 0], ["S", "4g", 0.0774, 0.2907, 0], ["S", "4g", 0.1807, 0.8483, 0], ["S", "4g", 0.2532, 0.079, 0]], "relaxed_in": "r²SCAN", "starting_structure": "a calculated one from the Materials Project"}, "ground_state": {"method": "r²SCAN", "program": "our DFT code", "energy_above_hull_meV_per_atom": 0, "magnetic_order": "none"}, "notes_on_the_results": {"notes": ["Within 1.5 eV of the Fermi level the density of states, per eV and atom and averaged over about 0.1 eV, is highest (1.07) at −1.40 eV. It stays above half of that from −1.98 to +0.03 eV. Within 1.5 eV of the Fermi level it is lowest (0.44) at +0.55 eV."]}, "run_times": {"this_property": ["Our DFT code, r²SCAN single point with density of states (36 atoms, 90 k-points, 570-point k-mesh for the density of states): 4.9 min on 16 vCPUs (AMD EPYC)."]}}